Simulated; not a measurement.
{"formula": "NaBrO2·3H2O", "space_group": "P-1", "property": "lattice thermal conductivity", "of": {"temperature_K": 300}, "method": {"name": "the phonons' Boltzmann equation with three-phonon, four-phonon and isotope scattering, and wave-like tunnelling between branches, on forces from r²SCAN+rVV10", "program": "The DFT code, phono3py 4.13 and FourPhonon 1.3, with our own scripts for the force constants", "known_error": "In our tests near 300 K, some in PBEsol, crystals that were too anharmonic for this method or had imaginary modes came out at 0.3 to 4 times the measured value."}, "notes": ["The crystal is taken as perfectly ordered, and any mixing of its elements on one kind of site, as in a solid solution, would usually lower the conductivity, and greatly if their masses differ widely.", "An element's sites are numbered in the order in which the structure lists them.", "Wavevectors q are in the reciprocal axes of the conventional cell.", "The remaining notes are on the crystal's structure and ground state.", "The gap in r²SCAN+rVV10 is typically 20 to 30% too narrow, by our tests."], "caution": "Some of these results are doubtful; see the notes after them.", "structure": {"cell": {"a": 5.262, "b": 6.392, "c": 8.77, "alpha": 72.18, "beta": 86.57, "gamma": 69.93}, "sites": [["Na", "2i", 0.2313, 0.0455, 0.0993], ["H", "2i", 0.0929, 0.9233, 0.6491], ["H", "2i", 0.1197, 0.8264, 0.4326], ["H", "2i", 0.2009, 0.1712, 0.7613], ["H", "2i", 0.2412, 0.5947, 0.0635], ["H", "2i", 0.3036, 0.3721, 0.7611], ["H", "2i", 0.3646, 0.7283, 0.9167], ["Br", "2i", 0.3728, 0.3376, 0.3804], ["O", "2i", 0.0097, 0.9259, 0.3336], ["O", "2i", 0.2181, 0.7523, 0.99], ["O", "2i", 0.3005, 0.6521, 0.6168], ["O", "2i", 0.3184, 0.2116, 0.8216], ["O", "2i", 0.3235, 0.3185, 0.1934]], "relaxed_in": "r²SCAN+rVV10", "starting_structure": "a calculated one from the Materials Project"}, "values": {"conductivity_W_per_m_K": null}, "ground_state": {"method": "r²SCAN+rVV10", "program": "dft", "energy_above_hull_meV_per_atom": 70, "magnetic_order": "none"}, "notes_on_the_results": {"notes": ["The conductivity isn't settled, since the calculation gives its phonons a mean width of 22.2% of their frequencies, counting none as over 100%, which is too wide for the method, whose limit is 8%. That width may be the method's error, since the crystal has stiff bonds, with phonons up to 3569 cm⁻¹, and where such bonds swing, as in a molecular ion, this method can overstate four-phonon scattering. Without four-phonon scattering, whose calculated rates are unsure once they are so high, the mean width would be 5.7%. The fitted force constants give no imaginary phonon.", "Much of the heat would pass by tunnelling between modes, which this method overestimates in a crystal of weakly bound layers, chains or molecules. The solution itself came to 1.45 W/(m K), as a mean over directions. That and the figures below may be far off, and count as no values. In our tests, crystals that were too anharmonic mostly came out at 0.4 to 0.9 times their measured conductivities, but CuI at 4 times. The force constants were fitted to the forces in 142 randomly displaced supercells, with Born charges found by perturbation theory with r²SCAN.", "By direction, the solution came to 1.48 W/(m K) along a, 1.44 along b and 1.43 along c, and its principal values are 1.26, 1.47 and 1.63. The lowest lies 43° from c. The lowest isn't settled, since much of it is tunnelling between modes, which this method overestimates across weakly bound layers or chains. The middle principal value, 1.47, may be too high, since 86% of it is tunnelling between modes, which this method overestimates across weakly bound chains or molecules.", "The heat capacity is 2.32 MJ/(m³ K). In displacements as large as classical thermal motion's, the cubic forces are 24% of the harmonic ones. The strongest bonds set that figure, which says little of a loosely held atom. Over all the modes, most of which carry little heat, the phonons' widths are on average 22.2% of their frequencies, and would be 5.7% without four-phonon scattering. Four-phonon collisions make 51% of the scattering of those that carry the heat.", "Half of the heat is carried by phonons below 55 cm⁻¹, and nine tenths below 234, in a spectrum that reaches 3569 and whose widest gap runs from 1714 to 3285. Half is carried by free paths of over 0.78 nm, in modes that hold 3.4% of the heat capacity. Half is carried by phonons that are faster than 1.4 km/s, and half by those that live longer than 0.68 ps. These medians follow whichever modes still carry the heat, so more scattering can raise them.", "By frequency, in steps of 50 cm⁻¹ from zero, the shares of the heat are 47, 17, 14, 8, 6 and 4%, with 4% above 300. By branch, counted from the lowest at each wavevector, the first 6 carry 13, 21, 13, 4, 2 and 3%, and the other 72 together 44%.", "These are the 8 modes with the largest shares of the heat on this mesh of 245 wavevectors, each with its number of equivalent wavevectors, its frequency, speed and lifetime, and their joint share: branch 2 at q = (1/7, 0, 0), ×2, 20 cm⁻¹, 2.2 km/s, 8.0 ps, 4.6%; branch 2 at q = (0, 1/7, 0), ×2, 18 cm⁻¹, 2.1 km/s, 7.6 ps, 3.3%; branch 3 at q = (0, 0, 1/5), ×2, 29 cm⁻¹, 3.4 km/s, 2.3 ps, 2.6%; branch 3 at q = (1/7, 0, 0), ×2, 32 cm⁻¹, 2.7 km/s, 2.5 ps, 2.2%; branch 1 at q = (0, 1/7, 0), ×2, 15 cm⁻¹, 1.9 km/s, 6.0 ps, 2.1%; branch 2 at q = (0, 1/7, 1/5), ×2, 23 cm⁻¹, 2.4 km/s, 3.6 ps, 2.1%; branch 1 at q = (1/7, 0, 0), ×2, 18 cm⁻¹, 1.6 km/s, 6.5 ps, 2.1%; branch 1 at q = (1/7, 0, −1/5), ×2, 18 cm⁻¹, 1.6 km/s, 6.1 ps, 1.4%. The modes nearest Γ also stand for the longer waves that the mesh misses, so their shares, and those of the lowest frequencies, depend on the mesh. The four-phonon rates are sampled at random, so the lifetime and share of a mode that is scattered mostly that way can be far off.", "It would be 24% higher without four-phonon scattering, the same with one isotope of each element, and the same by relaxation times, which treat every collision as resisting the flow. Tunnelling between modes gives 85% of it, or 1.2 W/(m K), which is left out of the shares of the heat above. In grains of 100 nm, whose walls scatter every phonon, it is 1.45 W/(m K), or 100% as much. That includes 1.2 W/(m K) of tunnelling, which was calculated again with the walls' scattering added to the modes' widths. Of the heat in those grains, tunnelling aside, half is carried below 59 cm⁻¹ and nine tenths below 237, and the lowest three branches carry 45%. Tunnelling isn't calculated again for the mean values without four-phonon scattering and with one isotope of each element, but is held at 1.2 W/(m K).", "By the fitted force constants, the lowest optical mode at Γ is 40 cm⁻¹, moving the atoms mostly along b, with 53% of its kinetic energy on Br, 32% on O and 13% on Na; and the lowest mode of the waves that double the cell, at q = (1/2, 1/2, 0), is 23 cm⁻¹, with 70% of its kinetic energy on Br and 26% on O (11% on O3). Under 40 cm⁻¹ the fit can be off by tens of cm⁻¹, and can hide a weak instability. A mode can be low because its atoms are heavy, so these shares needn't show which atom is held most loosely.", "At 300 K its phonons are strongly damped. Heat then also shifts their frequencies, which is left out, and can change the value by a third or more. The widths and the four-phonon share may be too high, and the conductivity too low, since the crystal has stiff bonds, with phonons up to 3569 cm⁻¹, and where such bonds swing, as in a molecular ion, this method can overstate four-phonon scattering. Hydrogen's zero-point motion is large, and its effect on the force constants is left out. In our test, r²SCAN gave LiH 1.5 times its measured conductivity, and NaH 3 times a pressed pellet's.", "A separate calculation of its harmonic spectrum, by frozen waves, found no imaginary mode at its own wavevectors."]}, "run_times": {"this_property": ["Drawing of randomly displaced supercells: 4 s on 4 vCPUs (AMD EPYC).", "r²SCAN+rVV10 single point, 146 runs: from 3 s (78 atoms, 4 k-points) to 19 s (130 atoms, 6 k-points) on 16 vCPUs, summing to 21 min.", "r²SCAN DFPT permittivity and Born charges with their ground state (26 atoms, 60 k-points, further k-points of its own for the field's response): 17 s on 16 vCPUs (AMD EPYC).", "phono3py and FourPhonon, phonon Boltzmann transport with three-phonon scattering and randomly sampled four-phonon processes, after a fit of force constants to given forces (26 atoms, 245 three-phonon q-points): 24 min on 16 vCPUs (AMD EPYC).", "Together these used 12 vCPU-hours."]}}